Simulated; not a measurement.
{"material": "amorphous SiO₂/largely crystalline HfO₂ with an oxide layer of 75% Rb and 25% Mg", "family": "dipole layers between amorphous silica and largely crystalline hafnia", "design": {"dopant": "Rb", "codopant": "Mg", "share": 25}, "added_cations_1e14_per_cm2": {"Mg": 1.81, "Rb": 5.44}, "method": "Learned potentials made this structure. NEP89 quenched the two films, and PET-MAD relaxed them, and then, with every mass set to 25 u, melted the middle of the stack at 5000 K, held it at 3200 K for 4.5 ps, cooled it to 1400 K in 9 ps and then to 100 K, and relaxed it. r²SCAN at 500 eV (PAW, Γ point, dipole correction) then relaxed it for up to 12 steps, towards 0.12 eV/Å. Atoms tagged 0 stayed where the potentials put them, and those tagged 2 moved as one body. The undoped stacks' and crystalline oxides' values were calculated beforehand in the DFT code, with the same PAW files. A threshold shift is the vacuum step of a blank, which is the same stack with a layer of HfO₂, less this stack's.", "check_against_measurements": "This method missed its check: for six elements, differences between mean shifts were 0.32 V off, where 0.25 was allowed and predicting no change gives 0.44. That supports a large change's direction, and not its size. The other quantities are unchecked. No measured shift was compared for Rb.", "limits": "There is no silicon channel, gate metal or fixed charge, and the layer was put at the interface by hand. The potentials have no explicit long-range electrostatics. PET-MAD's energies favour large dipoles more than r²SCAN's do, so it probably exaggerates differences between layers. The slab's free faces can set its gap. The melt's height is fixed by an assumed volume for each oxide, which the added thickness mostly repeats.", "note": "This is one small glass. Its step scatters from glass to glass by 0.6 to 1.2 V, depending on the layer, so only the mean of many is a prediction. A state's shares are as the DFT code divides it among the atoms, and another division would give other shares.", "zero_of_the_shifts": "The blank only adds HfO₂ to HfO₂, which should shift nothing, yet its vacuum step lies 0.26 ± 0.05 V from that of the stack with no layer, for an unknown cause. So the zero of these shifts is unsure by about that much, and those from the blank were mostly more negative than the measured ones.", "threshold_shift_of_all_cells_V": {"mean": -1.719, "standard_error": 0.12, "cells": 122, "mean_from_the_stack_with_no_layer": -1.463}, "r2SCAN": {"vacuum_step_hafnia_less_silica_eV": 0.984, "slab_gap_eV": 2.825, "highest_filled_state_shares": {"Si": 0.0, "O": 0.92, "Hf": 0.06, "Mg": 0.0, "Rb": 0.02}, "lowest_empty_state_shares": {"Si": 0.3, "O": 0.66, "Hf": 0.0, "Mg": 0.02, "Rb": 0.03}, "threshold_shift_V": -2.225, "largest_force_left_eV_per_angstrom": 0.108, "dopants": {"Mg": {"effective_coordination_number": 3.32, "oxygen_bond_angstrom": 1.967, "share_of_its_oxygens_on_Si": 0.57, "share_of_its_oxygens_on_Hf": 0.43}, "Rb": {"effective_coordination_number": 5.68, "oxygen_bond_angstrom": 2.938, "share_of_its_oxygens_on_Si": 0.71, "share_of_its_oxygens_on_Hf": 0.35}}, "Si_O_Si_bridges": 44, "oxygens_on_one_Si": 8, "O_O_bonds": 0}, "structure_from_the_learned_potentials": {"cell_angstrom": [10.5, 10.5, 29.0], "elements": "Si Si O O O O Si Si O Si Si Si O O Si O O O O O Si Si Si O Si Si O O Si Si O Si O O O O O Si Si O O O O O O O O O O O Si O Si O O O Si O O O Si O O O O O O O O Si Si O O O O O Hf Hf Hf O O O Hf O O O O O Hf O Hf O Hf O O O O Hf O O Hf O Hf Hf Hf O O Hf Hf O Hf O O O O O Hf O O O O O Hf Hf Hf O Hf O Hf O O O O O O Hf O O O O O Hf O Hf O Mg Rb O Rb Rb Rb Mg Rb O O O Rb", "tags": "1110111010001000001010101001111100010000111001100100101001011110011001011121111112121222212121211222122211121122221211122121211222111122222211211111111111111", "positions_angstrom": [[1.877, 0.295, 12.159], [8.215, 0.984, 9.234], [1.967, 5.755, 9.612], [2.651, 1.291, 7.235], [0.436, 9.897, 12.296], [8.312, 9.46, 12.268], [4.03, 8.683, 12.489], [8.625, 1.405, 6.126], [7.662, 6.912, 12.56], [2.862, 2.906, 7.166], [1.826, 6.92, 8.519], [10.411, 3.842, 6.076], [4.8, 5.369, 12.612], [6.499, 3.457, 7.399], [7.624, 4.631, 7.443], [4.256, 3.054, 6.244], [7.015, 5.874, 6.619], [8.949, 10.359, 5.703], [5.73, 8.842, 12.351], [7.37, 8.236, 5.578], [9.48, 0.045, 11.826], [3.783, 0.12, 7.273], [2.191, 4.132, 9.854], [3.461, 9.398, 6.242], [7.195, 8.33, 11.877], [7.291, 8.768, 8.784], [8.755, 1.414, 7.769], [9.359, 5.117, 13.819], [5.303, 4.405, 13.849], [7.345, 3.923, 10.227], [5.126, 3.042, 12.894], [4.669, 4.053, 11.626], [2.096, 7.242, 5.372], [6.136, 8.044, 7.894], [7.091, 1.838, 5.64], [3.239, 10.146, 12.828], [9.135, 4.276, 6.989], [0.604, 6.722, 5.86], [6.324, 7.329, 6.43], [3.176, 3.6, 8.624], [2.498, 5.713, 16.269], [9.3, 1.484, 12.484], [7.723, 2.369, 9.956], [7.843, 4.937, 9.007], [9.776, 2.42, 5.494], [7.378, 8.062, 10.249], [1.585, 8.359, 9.245], [1.421, 3.504, 6.659], [3.222, 7.095, 7.695], [5.741, 4.025, 10.42], [3.409, 7.758, 6.217], [8.639, 8.682, 7.825], [8.028, 5.364, 12.999], [4.869, 7.239, 5.708], [3.591, 8.445, 10.912], [10.0, 7.893, 5.595], [8.78, 8.806, 6.176], [2.109, 0.149, 10.543], [7.026, 10.352, 9.032], [1.613, 1.742, 12.722], [3.244, 4.287, 16.292], [3.612, 7.731, 13.636], [0.763, 3.559, 10.245], [5.224, 0.85, 7.048], [3.758, 9.966, 8.734], [6.869, 4.794, 14.053], [3.178, 3.915, 11.128], [0.204, 5.249, 5.239], [0.657, 6.54, 7.477], [2.771, 9.352, 9.85], [5.748, 2.313, 6.527], [9.332, 0.258, 10.184], [3.717, 2.614, 19.809], [6.241, 2.594, 20.096], [7.956, 2.584, 23.755], [7.872, 2.8, 16.09], [7.531, 5.995, 18.244], [4.989, 4.308, 19.622], [5.003, 7.858, 19.609], [3.788, 6.068, 19.693], [1.02, 0.786, 18.096], [2.706, 6.089, 23.749], [10.263, 7.838, 19.674], [10.398, 2.587, 23.698], [0.993, 2.512, 20.054], [7.958, 6.083, 23.75], [2.7, 9.588, 23.753], [10.352, 7.84, 21.742], [9.103, 7.836, 23.328], [1.043, 7.86, 18.09], [6.516, 9.584, 22.228], [9.014, 2.587, 19.721], [9.104, 0.833, 23.33], [1.066, 6.12, 20.087], [7.629, 4.331, 21.939], [6.24, 9.678, 20.022], [9.039, 9.352, 19.282], [3.85, 0.836, 23.328], [5.102, 0.834, 21.744], [7.631, 0.832, 21.942], [2.278, 2.502, 18.399], [5.103, 7.834, 21.741], [3.85, 7.837, 23.325], [3.852, 4.336, 23.33], [10.058, 0.813, 19.52], [6.183, 1.015, 18.024], [8.788, 0.882, 17.909], [1.267, 6.089, 22.222], [7.373, 9.827, 17.959], [6.342, 4.342, 18.119], [6.516, 6.083, 22.227], [7.63, 7.836, 21.94], [5.102, 4.335, 21.745], [10.354, 0.836, 21.742], [1.003, 9.599, 20.118], [10.399, 6.088, 23.695], [2.313, 6.174, 18.335], [2.441, 2.886, 16.232], [3.499, 0.73, 18.06], [2.38, 7.84, 21.934], [2.381, 0.839, 21.937], [3.738, 9.583, 20.01], [6.515, 2.582, 22.228], [7.646, 2.624, 18.041], [1.264, 9.589, 22.223], [8.938, 4.34, 17.919], [4.941, 0.881, 19.632], [10.394, 9.589, 23.698], [1.267, 2.588, 22.225], [2.705, 2.588, 23.754], [4.516, 4.308, 15.224], [7.936, 6.307, 16.4], [9.063, 6.238, 19.568], [6.491, 7.836, 18.222], [5.141, 9.584, 23.696], [9.103, 4.333, 23.326], [5.147, 2.584, 23.702], [5.149, 6.088, 23.701], [7.952, 9.585, 23.761], [2.381, 4.338, 21.939], [6.251, 6.056, 20.113], [10.162, 4.314, 19.561], [10.353, 4.334, 21.74], [2.383, 9.582, 18.586], [3.583, 7.981, 18.019], [8.456, 4.607, 15.702], [10.375, 1.459, 15.543], [1.193, 4.336, 18.264], [1.01, 7.176, 14.526], [7.126, 1.034, 14.128], [5.599, 7.509, 15.552], [0.191, 2.727, 11.885], [9.808, 6.519, 10.322], [3.743, 4.238, 17.863], [8.064, 4.488, 11.582], [7.206, 9.658, 16.107], [4.101, 0.834, 15.376]]}, "structure_after_r2SCAN": {"cell_angstrom": [10.5, 10.5, 29.0], "elements": "Si Si O O O O Si Si O Si Si Si O O Si O O O O O Si Si Si O Si Si O O Si Si O Si O O O O O Si Si O O O O O O O O O O O Si O Si O O O Si O O O Si O O O O O O O O Si Si O O O O O Hf Hf Hf O O O Hf O O O O O Hf O Hf O Hf O O O O Hf O O Hf O Hf Hf Hf O O Hf Hf O Hf O O O O O Hf O O O O O Hf Hf Hf O Hf O Hf O O O O O O Hf O O O O O Hf O Hf O Mg Rb O Rb Rb Rb Mg Rb O O O Rb", "tags": "1110111010001000001010101001111100010000111001100100101001011110011001011121111112121222212121211222122211121122221211122121211222111122222211211111111111111", "positions_angstrom": [[1.858, 0.258, 12.143], [8.226, 0.98, 9.24], [1.972, 5.758, 9.601], [2.651, 1.291, 7.235], [0.396, 9.921, 12.285], [8.249, 9.577, 12.241], [4.027, 8.617, 12.467], [8.625, 1.405, 6.126], [7.804, 7.009, 12.514], [2.862, 2.906, 7.166], [1.826, 6.92, 8.519], [10.411, 3.842, 6.076], [5.056, 5.583, 12.319], [6.499, 3.457, 7.399], [7.624, 4.631, 7.443], [4.256, 3.054, 6.244], [7.015, 5.874, 6.619], [8.949, 10.359, 5.703], [5.725, 8.827, 12.306], [7.37, 8.236, 5.578], [9.456, 0.114, 11.829], [3.783, 0.12, 7.273], [2.214, 4.144, 9.871], [3.461, 9.398, 6.242], [7.212, 8.382, 11.854], [7.291, 8.768, 8.784], [8.755, 1.414, 7.769], [9.546, 5.196, 13.632], [5.42, 4.763, 13.707], [7.37, 3.917, 10.217], [5.122, 3.294, 12.933], [4.738, 4.162, 11.555], [2.096, 7.242, 5.372], [6.136, 8.044, 7.894], [7.091, 1.838, 5.64], [3.195, 10.064, 12.804], [9.135, 4.276, 6.989], [0.604, 6.722, 5.86], [6.324, 7.329, 6.43], [3.176, 3.6, 8.624], [2.664, 6.279, 16.171], [9.32, 1.563, 12.467], [7.768, 2.372, 9.948], [7.843, 4.937, 9.007], [9.776, 2.42, 5.494], [7.405, 8.069, 10.234], [1.575, 8.364, 9.222], [1.421, 3.504, 6.659], [3.222, 7.095, 7.695], [5.756, 3.918, 10.336], [3.409, 7.758, 6.217], [8.639, 8.682, 7.825], [8.15, 5.453, 12.933], [4.869, 7.239, 5.708], [3.584, 8.416, 10.879], [10.0, 7.893, 5.595], [8.78, 8.806, 6.176], [2.094, 0.136, 10.528], [7.026, 10.352, 9.032], [1.674, 1.719, 12.721], [3.422, 4.87, 16.165], [3.666, 7.632, 13.598], [0.805, 3.556, 10.288], [5.224, 0.85, 7.048], [3.758, 9.966, 8.734], [6.994, 4.977, 13.981], [3.222, 4.014, 11.135], [0.204, 5.249, 5.239], [0.657, 6.54, 7.477], [2.767, 9.343, 9.844], [5.748, 2.313, 6.527], [9.35, 0.265, 10.174], [4.166, 3.13, 19.589], [6.69, 3.09, 19.88], [8.41, 3.105, 23.588], [8.236, 3.147, 16.022], [7.948, 6.485, 18.033], [5.395, 4.835, 19.448], [5.456, 8.365, 19.451], [4.233, 6.58, 19.564], [1.434, 1.28, 17.927], [3.16, 6.609, 23.581], [10.709, 8.363, 19.523], [10.851, 3.108, 23.531], [1.436, 2.991, 19.891], [8.412, 6.603, 23.583], [3.153, 10.108, 23.585], [10.805, 8.36, 21.574], [9.556, 8.356, 23.16], [1.46, 8.412, 17.91], [6.969, 10.104, 22.06], [9.451, 3.13, 19.637], [9.557, 1.354, 23.163], [1.504, 6.677, 19.932], [8.082, 4.851, 21.771], [6.687, 10.163, 19.865], [9.472, 9.859, 19.195], [4.303, 1.356, 23.161], [5.555, 1.355, 21.576], [8.084, 1.352, 21.774], [2.678, 2.997, 18.234], [5.556, 8.354, 21.574], [4.303, 8.357, 23.158], [4.306, 4.857, 23.162], [10.527, 1.348, 19.421], [6.625, 1.42, 17.831], [9.208, 1.404, 17.894], [1.72, 6.609, 22.054], [7.886, 10.283, 17.874], [6.732, 4.858, 17.934], [6.97, 6.603, 22.059], [8.083, 8.356, 21.772], [5.555, 4.855, 21.578], [10.807, 1.356, 21.575], [1.459, 10.12, 19.952], [10.852, 6.608, 23.528], [2.731, 6.716, 18.226], [2.646, 3.459, 16.106], [3.924, 1.245, 17.841], [2.833, 8.36, 21.766], [2.834, 1.359, 21.769], [4.188, 10.112, 19.826], [6.968, 3.102, 22.061], [8.033, 3.093, 18.005], [1.717, 10.109, 22.055], [9.328, 4.803, 17.761], [5.375, 1.376, 19.438], [10.847, 10.109, 23.53], [1.72, 3.108, 22.057], [3.158, 3.108, 23.586], [4.625, 4.898, 15.048], [8.33, 6.693, 16.143], [9.509, 6.772, 19.315], [6.922, 8.332, 18.019], [5.594, 10.104, 23.528], [9.556, 4.853, 23.158], [5.6, 3.104, 23.534], [5.602, 6.608, 23.534], [8.405, 10.105, 23.593], [2.834, 4.858, 21.771], [6.712, 6.575, 19.92], [10.565, 4.844, 19.418], [10.806, 4.854, 21.572], [2.827, 10.104, 18.416], [4.021, 8.474, 17.874], [8.858, 4.908, 15.658], [10.391, 1.376, 15.508], [1.604, 4.852, 18.183], [0.701, 7.658, 14.907], [7.182, 1.399, 14.352], [5.966, 8.007, 15.422], [0.248, 2.796, 11.974], [9.903, 6.6, 10.472], [4.093, 4.829, 17.668], [8.067, 4.539, 11.544], [8.14, 10.022, 16.023], [3.766, 1.456, 14.849]]}, "run_times": ["melt and quench of 2 cells with the learned potential PET-MAD, 64 runs (157 atoms): 2,213 to 6,063 s each on 4 vCPUs (AMD EPYC, Intel Xeon).", "r²SCAN relaxation, 122 runs (157 atoms): 121 to 1,077 s each on 16 vCPUs (AMD EPYC, Intel Xeon).", "HSE06 single point, 4 runs (157 atoms): 434 to 821 s each on 16 vCPUs (AMD EPYC, Intel Xeon)."]}